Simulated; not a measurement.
{"title": "H* + H* → H₂(g), at two bonded surface atoms (Ga–H and N–H) on GaN(10-10), with one Sc atom in the nearest like top site that isn't bonded to the site", "sort": "recombinative desorption", "process": "epitaxy on GaN from the vapour, or its doping, pretreatment or contamination", "equation": "H* + H* → H₂(g)", "surface": "GaN(10-10), with one Sc atom in the nearest like top site that isn't bonded to the site: the unreconstructed m-plane. It is clean but for the reacting site. The site is two bonded surface atoms (Ga and N), which each bear H. In the equation, * marks a group on the surface.", "series": [{"series": "recombinative desorption, as a guest atom changes (reaction: H* + H* → H₂(g); crystal: GaN; face: (10-10); cover of the other sites: none; at two bonded surface atoms (Ga–H and N–H))", "what_changes": "a guest atom", "here": "with one Sc atom in the nearest like top site that isn't bonded to the site"}, {"series": "recombinative desorption, as the reaction changes (crystal: GaN; face: (10-10); cover of the other sites: none; site: two bonded surface atoms; a guest atom: with one Sc atom in the nearest like top site that isn't bonded to the site)", "what_changes": "the reaction", "here": "H* + H* → H₂(g), at two bonded surface atoms (Ga–H and N–H)"}], "method": {"slab": "The slab has 6 atomic layers, and was built at the bulk's r²SCAN+rVV10 lattice constants. Its lowest two layers are held, as is the underside's ending of H. The top's reconstruction and cover were chosen, and weren't tested against others. For this record DFT relaxed all but the 48 held atoms of the slab's 114 (Ga₄₇ScN₄₈H₁₈), in a periodic cell of 12.71 by 10.35 Å at 90° (1.32 nm²) that is 22.5 Å high.", "dft": "Plane-wave PAW DFT in our DFT code, with a cutoff of 510 eV (around which the plane waves fade out), a 2×2 mesh of k-points shifted from Γ by 0.5 and 0.5 of a step, Gaussian smearing of 0.02 eV and a dipole correction. Each gas is one molecule in a box, at the same cutoff. Structures were converged on r²SCAN+rVV10's own forces, to 0.03 eV/Å unless a doubt says otherwise, by our optimiser, in which a learned potential only chooses the next point. Each energy is then a single point with a search for lower electronic states, magnetic ones included. The values in HSE06-D3(BJ), rev-vdW-DF2, RPBE and ωB97M-V are such single points on r²SCAN+rVV10's structures, and not those methods' own minima or saddles. RPBE has no dispersion term, so can put a state that dispersion binds, as it does a large adsorbed molecule, far too high.", "search": "Paths were searched with the potential PET-MAD (PET-MAD-S 1.6, learned from r²SCAN without spin), with D3(BJ) added. From 1 choice of reacting atoms it relaxed 95 poses with the bonds half made, tried to climb from 1 of them to saddles, and drove the bonds from 10 other starts, and found 11 paths, repeats included. 2 of the lowest paths were then tried in DFT. The record gives one that runs downhill from the gas if there is one, and otherwise the lowest, preferring those without side reactions. Each saddle has a negative curvature in DFT, and was followed down on both sides. A lower path, or another reaction altogether, may exist.", "zero_point_terms": "They are harmonic, from the vibrations of 8 atoms at and around the reacting bonds, with all the others held. Each is for r²SCAN+rVV10's own states, and needn't suit a method whose value is between others.", "warnings": "The optimiser's points go through the program's interface for dynamics, which can warn of a trajectory's energy whenever the search jumps to an unrelated structure. A real change of electronic state at a given structure shows against its single point, and is then listed as a doubt."}, "known_errors": ["This sort of step missed our check against measurements. Against 6 measured barriers to the desorption of H₂ from Si, Ge and diamond, and of HCl and HBr from Ge, with zero-point terms added and the lowest of our mechanisms for each, r²SCAN+rVV10 was off by 0.33 eV on average (15% of their mean size), and too high in 4. On the same structures the error was 0.34 eV (15%) in HSE06-D3(BJ), 0.43 eV (19%) in rev-vdW-DF2, 0.49 eV (21%) in RPBE. Of 8 differences over 0.3 eV between those cases, r²SCAN+rVV10 had the right sign in 8, and was off by 0.63 eV (39%) on average. Most of the references rest on desorption peaks with an assumed prefactor, and are uncertain by about 15%. The largest misses, on diamond, are each for one mechanism. ", "In 94 random steps of this kind, a second search with two to four times the tries found a path more than 0.1 eV lower, or one with no barrier, in 6, where barriers averaged 1.0 eV. Six slower ones hadn't ended, and neither search can find a mechanism that wasn't among its routes.", "On our structures, mostly of non-metals, VASP's single points repeated 133 of r²SCAN+rVV10's barriers to 0.008 eV on average (1% of their mean size), and 159 reaction energies to 0.012 eV (1%). A finer k-mesh moved such values by under 0.01 eV on average (under 1%), and by 0.17 eV at most.", "Energies are electronic ones, extrapolated to no smearing, with no zero-point, thermal or entropy terms and no spin–orbit coupling. They hold for this slab and coverage, and the slab's size wasn't varied for this case."], "reacting_bonds": {"site_and_mechanism": "the two groups join and leave", "bonds_to_form": ["H113–H114"], "bonds_to_break": ["Ga2–H113", "N6–H114"]}, "outcome": "One saddle was found on the path.", "values": [{"quantity": "barrier", "definition": "The energy of the saddle less that of the surface before the step.", "eV": {"r²SCAN+rVV10": 2.46, "HSE06-D3(BJ)": 2.48, "rev-vdW-DF2": 2.36, "RPBE": 2.38, "ωB97M-V": 2.64}, "agreement": "The slab's 4 methods with dispersion span 0.28 eV, or 11% of r²SCAN+rVV10's value.", "zero_point_term_to_add_eV": {"r²SCAN+rVV10": -0.18}}, {"quantity": "reverse barrier", "definition": "The energy of the saddle less that of the path's end.", "eV": {"r²SCAN+rVV10": 0.76, "HSE06-D3(BJ)": 0.71, "rev-vdW-DF2": 0.83, "RPBE": 0.89, "ωB97M-V": 0.84}, "agreement": "The slab's 4 methods with dispersion span 0.13 eV, or 17% of r²SCAN+rVV10's value.", "zero_point_term_to_add_eV": {"r²SCAN+rVV10": -0.06}}, {"quantity": "reaction energy", "definition": "The energy of the products apart less that of the surface before the step. It's negative where the step releases energy. The surface after is the lowest of 2 relaxed forms.", "eV": {"r²SCAN+rVV10": 1.97, "HSE06-D3(BJ)": 2.06, "rev-vdW-DF2": 1.78, "RPBE": 1.6, "ωB97M-V": 2.06}, "agreement": "The slab's 4 methods with dispersion agree on the sign, and span 0.28 eV, or 14% of r²SCAN+rVV10's value. RPBE, without dispersion, has the same sign as r²SCAN+rVV10.", "zero_point_term_to_add_eV": {"r²SCAN+rVV10": -0.23}}, {"quantity": "reaction energy before anything leaves", "definition": "The energy of the path's end less that of the surface before the step.", "eV": {"r²SCAN+rVV10": 1.7, "HSE06-D3(BJ)": 1.77, "rev-vdW-DF2": 1.53, "RPBE": 1.49, "ωB97M-V": 1.81}, "agreement": "The slab's 4 methods with dispersion agree on the sign, and span 0.28 eV, or 16% of r²SCAN+rVV10's value. RPBE, without dispersion, has the same sign as r²SCAN+rVV10.", "zero_point_term_to_add_eV": {"r²SCAN+rVV10": -0.12}}, {"quantity": "desorption energy of what leaves", "definition": "The energy of the products apart less that of the path's end. It includes the surface's relaxation afterwards, and no barrier to it was searched for.", "eV": {"r²SCAN+rVV10": 0.27, "HSE06-D3(BJ)": 0.29, "rev-vdW-DF2": 0.25, "RPBE": 0.11, "ωB97M-V": 0.26}, "agreement": "The slab's 4 methods with dispersion agree on the sign, and span 0.04 eV, or 15% of r²SCAN+rVV10's value. RPBE, without dispersion, has the same sign as r²SCAN+rVV10.", "zero_point_term_to_add_eV": {"r²SCAN+rVV10": -0.12}}], "rate_constants": {"about": "log₁₀ of rates in s⁻¹ over one saddle at one site, by harmonic transition-state theory. Each takes its method's energies, and r²SCAN+rVV10's quantum vibrations of the atoms that the zero-point terms cover, with those under 50 cm⁻¹ raised to that. The spread is that of the methods with dispersion. It isn't the whole error, since tunnelling, other paths, anharmonic motion and the other atoms' entropy are left out. None is given where a barrier is too low for the theory, or from a molecule that the method binds by under 3kT. They haven't been checked against measurements, and aren't rates of growth or etching.", "tables": [{"of": "From the surface before the step over the saddle.", "rates": [{"celsius": 700, "log10_per_second": {"r²SCAN+rVV10": 1.4, "HSE06-D3(BJ)": 1.3, "rev-vdW-DF2": 1.9, "RPBE": 1.8, "ωB97M-V": 0.4}, "spread_in_decades": 1.5}, {"celsius": 900, "log10_per_second": {"r²SCAN+rVV10": 3.5, "HSE06-D3(BJ)": 3.4, "rev-vdW-DF2": 3.9, "RPBE": 3.8, "ωB97M-V": 2.7}, "spread_in_decades": 1.2}, {"celsius": 1100, "log10_per_second": {"r²SCAN+rVV10": 4.9, "HSE06-D3(BJ)": 4.9, "rev-vdW-DF2": 5.3, "RPBE": 5.2, "ωB97M-V": 4.3}, "spread_in_decades": 1.0}]}]}, "states": {"about": "All of these are r²SCAN+rVV10's, unless a key names another method. An atom's number is its place in the cell, and a bonded neighbour is any atom within about 1.3 times the sum of the covalent radii, which at a saddle can be a mere contact. Energies count from the surface before the step, with any arriving gas far away. An imaginary wavenumber is from DFT's curvature along a direction that the optimiser's model gave, so its size is a lower limit. Stiff vibrations are the harmonic ones above 1300 cm⁻¹, of the atoms around the reacting bonds alone. A slab's gap and edges are those of the whole thin slab at its k-points, surface states and underside included, so they aren't the material's own. Those points omit Γ, so they can overstate even the slab's gap, and serve only to compare states. Where a molecule has no bound empty level, its LUMO is a state of its box. The dipole is the whole cell's, and is positive where its positive end is on top.", "in_order": [{"state": "the surface before the step", "is": "a minimum", "energy_eV": 0.0, "lengths_Å": {"H113–H114": 2.75, "Ga2–H113": 1.57, "N6–H114": 1.02}, "stiff_vibrations_per_cm": [1891, 3455], "bonded_neighbours_Å": {"Ga2": "H113 1.57, N22 1.94, N23 1.95, N6 1.98", "N6": "H114 1.02, Ga27 1.93, Ga26 1.95, Ga2 1.98", "H113": "Ga2 1.57", "H114": "N6 1.02"}, "bader_charges_e": {"Ga2": 1.51, "N6": -1.48, "H113": -0.42, "H114": 0.35}, "gap_eV": {"r²SCAN+rVV10": 2.72, "HSE06-D3(BJ)": 3.52}, "band_edges_from_the_vacuum_eV": {"r²SCAN+rVV10": {"highest_filled": -5.49, "lowest_empty": -2.77}, "HSE06-D3(BJ)": {"highest_filled": -5.9, "lowest_empty": -2.38}}, "dipole_e_Å": 0.48}, {"state": "the path's start", "is": "a minimum", "energy_eV": 0.0, "lengths_Å": {"H113–H114": 2.75, "Ga2–H113": 1.57, "N6–H114": 1.02}}, {"state": "the saddle", "is": "a saddle", "energy_eV": 2.46, "lengths_Å": {"H113–H114": 1.01, "Ga2–H113": 2.36, "N6–H114": 1.41}, "angles_deg": {"Ga2–H113–H114": 60, "N6–H114–H113": 155}, "imaginary_wavenumber_per_cm": 1330, "stiff_vibrations_per_cm": [1405, 1538], "bonded_neighbours_Å": {"Ga2": "N22 1.86, N6 1.87, N23 1.87", "N6": "Ga2 1.87, Ga27 1.92, Ga26 1.93", "H113": "none", "H114": "none"}, "bader_charges_e": {"Ga2": 1.61, "N6": -1.57, "H113": -0.47, "H114": 0.31}, "gap_eV": {"r²SCAN+rVV10": 2.64, "HSE06-D3(BJ)": 3.44}, "dipole_e_Å": 0.35}, {"state": "the path's end", "is": "a minimum", "energy_eV": 1.7, "lengths_Å": {"H113–H114": 0.76, "Ga2–H113": 4.22, "N6–H114": 4.04}, "stiff_vibrations_per_cm": [4129], "bonded_neighbours_Å": {"Ga2": "N6 1.81, N22 1.88, N23 1.89", "N6": "Ga2 1.81, Ga27 1.89, Ga26 1.90", "H113": "H114 0.76", "H114": "H113 0.76, Sc1 2.27"}, "bader_charges_e": {"Ga2": 1.52, "N6": -1.59, "H113": -0.04, "H114": 0.04}, "gap_eV": {"r²SCAN+rVV10": 2.72, "HSE06-D3(BJ)": 3.52}, "dipole_e_Å": 0.56, "other_bonds_since_the_reactants": "Sc1–H114 formed"}, {"state": "the surface after the step", "is": "a minimum", "bonded_neighbours_Å": {"Ga2": "N6 1.81, N22 1.88, N23 1.89", "N6": "Ga2 1.81, Ga27 1.89, Ga26 1.90"}, "bader_charges_e": {"Ga2": 1.52, "N6": -1.59}, "gap_eV": {"r²SCAN+rVV10": 2.66, "HSE06-D3(BJ)": 3.42}, "band_edges_from_the_vacuum_eV": {"r²SCAN+rVV10": {"highest_filled": -5.5, "lowest_empty": -2.84}, "HSE06-D3(BJ)": {"highest_filled": -5.88, "lowest_empty": -2.45}}, "dipole_e_Å": 0.48}, {"state": "the leaving gas", "is": "a molecule of H₂", "lengths_Å": {"H113–H114": 0.74}, "stiff_vibrations_per_cm": [4428], "bonded_neighbours_Å": {"H113": "H114 0.74", "H114": "H113 0.74"}, "bader_charges_e": {"H113": 0.0, "H114": 0.0}, "homo_lumo_gap_eV": {"r²SCAN+rVV10": 10.91, "HSE06-D3(BJ)": 11.48}}]}, "structures": {"about": "Positions in Å of the reacting groups and the atoms that hold them, with the vacuum along +z. The slab is periodic in its plane, so two bonded atoms may be printed a cell apart. The minima and saddles are r²SCAN+rVV10's.", "the path's start": "Sc1 1.63 2.45 14.13; Ga2 4.76 2.53 13.98; N6 4.77 4.51 13.85; N22 3.23 1.93 12.95; N23 6.34 1.93 13.01; Ga26 3.10 5.09 13.03; Ga27 6.39 5.13 13.01; H113 4.56 2.16 15.49; H114 4.77 4.82 14.82", "the saddle": "Sc1 1.70 2.58 14.21; Ga2 4.77 2.65 13.56; N6 4.73 4.48 13.92; N22 3.19 1.90 12.93; N23 6.39 1.89 12.98; Ga26 3.14 5.12 13.03; Ga27 6.35 5.14 13.11; H113 3.56 3.18 15.51; H114 4.08 3.89 15.03", "the path's end": "Sc1 1.59 2.49 14.13; Ga2 4.79 2.73 13.60; N6 4.76 4.52 13.90; N22 3.22 1.91 12.98; N23 6.37 1.90 12.99; Ga26 3.15 5.11 13.09; Ga27 6.35 5.14 13.09; H113 1.72 2.51 16.49; H114 1.75 3.24 16.26"}, "run_times": ["relaxations with the learned potential PET-MAD and D3(BJ) (114 atoms): 32 s on 8 vCPUs (AMD EPYC).", "search for the step's paths with the learned potential PET-MAD and D3(BJ) (114 atoms): 345 s on 16 vCPUs (Intel Xeon).", "r²SCAN+rVV10 relaxation in our DFT code, with the learned potential PET-MAD choosing the steps, 3 runs (112 to 114 atoms): 80 to 182 s each on 16 vCPUs (AMD EPYC, Intel Xeon).", "r²SCAN+rVV10 single point in our DFT code, with a search for lower electronic states, 7 runs (112 to 114 atoms): 156 to 280 s each on 16 vCPUs (AMD EPYC, Intel Xeon).", "r²SCAN+rVV10 search for saddles and their ends in our DFT code, with the learned potential PET-MAD choosing the steps (114 atoms): 1,405 s on 16 vCPUs (Intel Xeon).", "r²SCAN+rVV10 relaxation of a molecule in our DFT code, with the learned potential PET-MAD choosing the steps (2 atoms): 43 s on 8 vCPUs (Intel Xeon).", "r²SCAN+rVV10 single point of a molecule in our DFT code, with a search for lower electronic states (2 atoms): 58 s on 8 vCPUs (Intel Xeon).", "rev-vdW-DF2 single point of a molecule in our DFT code, with a search for lower electronic states (2 atoms): 33 s on 8 vCPUs (Intel Xeon).", "RPBE single point of a molecule in our DFT code, with a search for lower electronic states (2 atoms): 22 s on 8 vCPUs (Intel Xeon).", "HSE06-D3(BJ) single point of a molecule in our DFT code, with a search for lower electronic states (2 atoms): 11 s on 8 vCPUs (AMD EPYC 9755).", "ωB97M-V single point of a molecule in our DFT code, with a search for lower electronic states (2 atoms): 93 s on 8 vCPUs (Intel Xeon).", "rev-vdW-DF2 single point in our DFT code, with a search for lower electronic states (114 atoms): 96 s on 16 vCPUs (Intel Xeon).", "RPBE single point in our DFT code, with a search for lower electronic states (114 atoms): 79 s on 16 vCPUs (Intel Xeon).", "HSE06-D3(BJ) single point in our DFT code, with a search for lower electronic states (114 atoms): 706 s on 16 vCPUs (Intel Xeon).", "ωB97M-V single point in our DFT code, with a search for lower electronic states (114 atoms): 53 s on one H100.", "rev-vdW-DF2 single points on 3 structures in our DFT code, with a search for lower electronic states (114 atoms): 186 s on 16 vCPUs (AMD EPYC).", "RPBE single points on 3 structures in our DFT code, with a search for lower electronic states (114 atoms): 401 s on 16 vCPUs (Intel Xeon).", "HSE06-D3(BJ) single points on 3 structures in our DFT code, with a search for lower electronic states (114 atoms): 2,555 s on 16 vCPUs (AMD EPYC).", "ωB97M-V single points on 3 structures in our DFT code, with a search for lower electronic states (114 atoms): 8,625 s on 16 vCPUs (AMD EPYC).", "r²SCAN+rVV10 force constants by finite differences in our DFT code, 4 runs (112 to 114 atoms): 532 to 1,262 s each on 16 vCPUs (AMD EPYC).", "r²SCAN+rVV10 force constants by finite differences in our DFT code (2 atoms): 71 s on 8 vCPUs (Intel Xeon)."]}